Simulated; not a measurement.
{"formula": "K2TlWBr8", "space_group": "P-1", "property": "magnetic ground state among collinear orders", "method": {"name": "r²SCAN+U+rVV10 (U = 3 eV on W)", "program": "dft", "known_error": "On oxides and halides with a U in our tests, it told rightly whether a magnet has a net moment or is an antiferromagnet in 158 of 184, missed measured ordered moments by 0.3 μB on average, and gave an order to 10 of 11 that really have none. Its competing phases and elements may have used any of our builds. Put on one zero, their energies agreed within 0.13 meV per atom in nine of ten, but about one magnetic run in fifty ended in another state."}, "notes": ["The moments are spins alone, and a site's is that within a sphere whose radius is about 0.4 of its atom's shortest bond. That holds only a third to three quarters of a 4d or 5d ion's spin.", "A label such as Br1 counts that element's sites, in the structure's order.", "The values with spin–orbit coupling rest on a further run, with no atom moved and the spins started along c. All the others leave it out.", "The magnetic orders were compared without spin–orbit coupling, which is strong on W, and can change which is lowest."], "caution": "Some of these results are doubtful; see the notes after them.", "structure": {"cell": {"a": 6.363, "b": 7.81, "c": 8.844, "alpha": 91.82, "beta": 111.56, "gamma": 104.33}, "sites": [["K", "2i", 0.1434, 0.5432, 0.7806], ["Tl", "1a", 0, 0, 0], ["W", "1b", 0, 0, 0.5], ["Br", "2i", 0.2164, 0.877, 0.3521], ["Br", "2i", 0.2703, 0.3652, 0.1097], ["Br", "2i", 0.2969, 0.9718, 0.7854], ["Br", "2i", 0.2537, 0.3122, 0.5201]], "relaxed_in": "r²SCAN+U+rVV10 (U = 3 eV on W)", "starting_structure": "a calculated one from the Alexandria database"}, "values": {"magnetic_order": "ferromagnetic", "kind_of_order_is_decided_in_this_method": true, "net_moment_μB_per_formula_unit": 1.0, "magnetisation_T": 0.03, "site_moments_μB": {"Tl": -0.19, "W": 1.34, "Br1": -0.05, "Br2": -0.17, "Br3": -0.04}, "with_spin_orbit": {"sizes_of_spin_moments_μB": {"Tl": 0.19, "W": 1.31, "Br": {"from": 0.01, "to": 0.17}}, "net_spin_moment_μB_per_formula_unit": 0.97}, "without_it_on_the_same_k_points": {"sizes_of_spin_moments_μB": {"Tl": 0.19, "W": 1.34, "Br": {"from": 0.01, "to": 0.17}}, "net_spin_moment_μB_per_formula_unit": 1.0}, "list_of_orders": [{"order": "parallel spins", "energy_meV_per_magnetic_atom": 0}, {"order": "spins opposed in all of the W–W pairs at 6.36 Å, all at 7.81 Å and all at 8.79 Å", "energy_meV_per_magnetic_atom": 2.0}, {"order": "spins opposed in none of the W–W pairs at 6.36 Å, all at 7.81 Å and none at 8.79 Å", "energy_meV_per_magnetic_atom": 6.2}, {"order": "spins opposed in all of the W–W pairs at 6.36 Å, none at 7.81 Å and all at 8.79 Å", "energy_meV_per_magnetic_atom": 8.2}]}, "ground_state": {"method": "r²SCAN+U+rVV10", "program": "dft", "energy_above_hull_meV_per_atom": 78}, "notes_on_the_results": {"notes": ["By their coarse meshes of k-points, the list's energies can be several meV off.", "The crystal's relaxation moved far from the starting structure.", "This is the lowest state found from 14 collinear starts. The list's distances and energies, per W, are from rougher runs with fewer k-points, on the structure relaxed from parallel spins. With the full k-points, and relaxed only where that promised a gain, the best other state lies 2.0 meV per W higher. The list leaves out further states, from +81 up.", "The electrons with a U may settle in several states, and this is the lowest that a search found in this cell.", "The gap in r²SCAN+U+rVV10 may be too narrow, but a U on Mo or W can also open a gap in a crystal that is really a metal."]}}